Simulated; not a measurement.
{"formula": "SrSeO4", "space_group": "Cmcm", "property": "lattice thermal conductivity", "of": {"temperature_K": 300}, "method": {"name": "the phonons' Boltzmann equation with three-phonon, four-phonon and isotope scattering, and wave-like tunnelling between branches, on forces from r²SCAN", "program": "The DFT code, and phono3py 4.13, with our own scripts for the force constants, the four-phonon rates and the isotopes' scattering", "known_error": "In our test of r²SCAN near 300 K on 44 crystals that are bonded in three dimensions, it lay typically 13% above single crystals' measured values and 50% above polycrystals', and one in ten was off by a factor of 2. Our first tests had four-phonon rates from the quartic constants alone. With this record's method, on r²SCAN's or r²SCAN+rVV10's forces from the DFT code, 68 crystals' conductivities near 300 K lay a median of 12% above their measured values, and missed them by a factor of 1.3 on average. Most of those have no molecular ion."}, "notes": ["The crystal is taken as perfectly ordered, and any mixing of its elements on one kind of site, as in a solid solution, would usually lower the conductivity, and greatly if their masses differ widely.", "The conductivity is a mean over directions, for the perfect lattice as it is at 0 K, whether or not that survives to this temperature.", "The force constants were fitted to the forces in 118 randomly displaced supercells, with Born charges found by perturbation theory with r²SCAN.", "The strongest bonds set the cubic forces' share, which says little of a loosely held atom.", "The carriers' medians are weighted by the heat that each mode carries, and that of the free path needn't be the product of the other two. These medians follow whichever modes still carry the heat, so more scattering can raise them.", "Branches are counted from the lowest at each wavevector.", "The phonons' mesh has 686 wavevectors, and a listed mode's share of the heat is that of all its equivalent wavevectors together. The modes nearest Γ also stand for the longer waves that the mesh misses, so their shares, and those of the lowest frequencies, depend on the mesh.", "Tunnelling between branches is in the conductivity, and is left out of the shares of the heat and of the medians.", "An element's sites are numbered in the order in which the structure lists them.", "Wavevectors q are in the reciprocal axes of the conventional cell.", "The remaining notes are on the crystal's structure and ground state.", "The gap in r²SCAN is typically 20 to 30% too narrow, by our tests."], "values": {"conductivity_W_per_m_K": 4.2, "conductivity_by_axis_W_per_m_K": {"a": 4.2, "b": 4.8, "c": 3.8}, "isotopically_pure_conductivity_W_per_m_K": 4.3, "conductivity_in_100_nm_grains_W_per_m_K": 3.4, "conductivity_by_axis_within_one_100_nm_grain_W_per_m_K": {"a": 3.3, "b": 3.9, "c": 3.0}, "frequency_below_which_heat_is_carried_in_100_nm_grains_cm-1": {"50%": 64, "90%": 146}, "percent_of_heat_by_the_lowest_three_branches_in_100_nm_grains": 60, "lattice_thermal_diffusivity_mm2_per_s": 2.2, "isochoric_heat_capacity_MJ_per_m3_K": 1.97, "heat_carriers": {"median_free_path_nm": 18, "median_speed_km_per_s": 2.7, "median_lifetime_ps": 5.9, "percent_of_heat_capacity_that_carries_half_the_heat": 2.6}, "frequency_below_which_heat_is_carried_cm-1": {"50%": 55, "90%": 132}, "percent_of_heat_by_frequency_cm-1": {"0 to 50": 45, "50 to 100": 36, "100 to 150": 11, "150 to 200": 2, "200 to 250": 0, "250 to 300": 0, "over 300": 5}, "percent_of_heat_by_branch": {"1": 26, "2": 23, "3": 16, "4": 10, "5": 4, "6": 2, "7 to 36": 17}, "modes_that_carry_the_most_heat": [{"branch": 3, "at": "q = (1/7, 1/7, 1/7)", "equivalent_wavevectors": 8, "frequency_cm-1": 49, "speed_km_per_s": 4.1, "lifetime_ps": 12, "percent_of_heat": 1.8}, {"branch": 4, "at": "q = (0, 1/7, 1/7)", "equivalent_wavevectors": 4, "frequency_cm-1": 46, "speed_km_per_s": 4.6, "lifetime_ps": 12, "percent_of_heat": 1.3}, {"branch": 2, "at": "q = (0, 1/7, 0)", "equivalent_wavevectors": 2, "frequency_cm-1": 17, "speed_km_per_s": 2.4, "lifetime_ps": 74, "percent_of_heat": 1.3}, {"branch": 2, "at": "q = (0, 0, 1/7)", "equivalent_wavevectors": 2, "frequency_cm-1": 15, "speed_km_per_s": 2.3, "lifetime_ps": 92, "percent_of_heat": 1.3}, {"branch": 3, "at": "q = (0, 0, 1/7)", "equivalent_wavevectors": 2, "frequency_cm-1": 34, "speed_km_per_s": 4.9, "lifetime_ps": 20, "percent_of_heat": 1.3}, {"branch": 3, "at": "q = (1/7, 0, 1/7)", "equivalent_wavevectors": 4, "frequency_cm-1": 36, "speed_km_per_s": 3.9, "lifetime_ps": 17, "percent_of_heat": 1.2}, {"branch": 3, "at": "q = (1/7, 1/7, 0)", "equivalent_wavevectors": 4, "frequency_cm-1": 44, "speed_km_per_s": 4.7, "lifetime_ps": 11, "percent_of_heat": 1.2}, {"branch": 3, "at": "q = (1/7, 0, 0)", "equivalent_wavevectors": 2, "frequency_cm-1": 33, "speed_km_per_s": 5.0, "lifetime_ps": 18, "percent_of_heat": 1.2}], "heat_capacity_weighted_anharmonic_linewidth_percent_of_frequency": 2.2, "cubic_forces_at_classical_thermal_displacements_percent_of_harmonic": 16, "four_phonon_percent_of_heat_carrying_phonons_scattering": 12, "tunnelling_percent_of_conductivity": 5}, "structure": {"cell": {"a": 7.491, "b": 6.701, "c": 7.564}, "sites": [["Sr", "4c", 0, 0.1477, 0.25], ["Se", "4c", 0, 0.6509, 0.25], ["O", "8f", 0, 0.1992, 0.5779], ["O", "8g", 0.1758, 0.5035, 0.25]], "relaxed_in": "r²SCAN", "starting_structure": "a calculated one from the Alexandria database"}, "ground_state": {"method": "r²SCAN", "program": "dft", "energy_above_hull_meV_per_atom": 15, "magnetic_order": "none"}, "notes_on_the_results": {"notes": ["The isotopes' scattering is by Tamura's formula, with each atom's density of modes from our own sum over 27,777 wavevectors, in place of phono3py's widths.", "The four-phonon rates are our own sum of the golden rule. Beside the quartic constants, their amplitude has the cubic ones in second order, which cancel much of the quartic term where stiff bonds swing.", "Resonances, which the three-phonon rates already count, are subtracted from the four-phonon ones, and a rate that then falls below zero is set to zero.", "The conductivity would be 14% higher without four-phonon scattering, and 1% higher in the relaxation-time approximation.", "Our own correction for the longest sound waves, which phono3py's mesh samples poorly, gives 8% of the conductivity.", "The grains' walls are taken to scatter every phonon. The conductivity in grains includes 0.20 W/(m K) of tunnelling, which was calculated again with the walls' scattering added to the modes' widths. The values by axis within one grain include tunnelling.", "Tunnelling isn't calculated again for the mean values without four-phonon scattering and with one isotope of each element, but is held at 0.19 W/(m K).", "By the fitted force constants, the lowest optical mode at Γ is 35 cm⁻¹, moving the atoms mostly along a, with 38% of its kinetic energy on Sr, 35% on Se and 27% on O (13% on O1 and 13% on O2); and the lowest mode of the waves that double the cell, at q = (0, 0, 1/2), is 24 cm⁻¹, moving the atoms mostly along a, with 39% of its kinetic energy on Sr, 34% on Se and 27% on O (14% on O2 and 13% on O1). Under 40 cm⁻¹ the fit can be off by tens of cm⁻¹, and can hide a weak instability. A mode can be low because its atoms are heavy, so these shares needn't show which atom is held most loosely.", "A separate calculation of its harmonic spectrum, by frozen waves, found no imaginary mode at its own wavevectors.", "The remaining notes are on the crystal's structure and ground state.", "The crystal lies 15 meV per atom above another structure of this formula, a measured one (COD 9014342) in space group P2_1/c."]}, "run_times": {"this_property": ["Drawing of randomly displaced supercells: 2 s on 4 vCPUs (Intel Xeon).", "r²SCAN single point, 74 runs: from 11 s (36 atoms, 2×2×2 k-mesh) to 46 s (60 atoms, 4 k-points) on 4 vCPUs (Intel Xeon), summing to 31 min.", "r²SCAN single point, 48 runs: from 4 s (48 atoms, 2×2×2 k-mesh) to 17 s (60 atoms, 2×2×2 k-mesh) on 16 vCPUs, summing to 7.3 min.", "r²SCAN DFPT permittivity and Born charges with their ground state (12 atoms, 63 k-points, further k-points of its own for the field's response): 12 s on 16 vCPUs (Intel Xeon).", "phono3py and our own script, phonon Boltzmann transport with three-phonon scattering and randomly sampled four-phonon processes, after a fit of force constants to given forces (12 atoms, 686 three-phonon q-points): 12 min on 16 vCPUs (AMD EPYC).", "Together these used 7.2 vCPU-hours."]}}